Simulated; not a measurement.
{"formula": "LiHgPS4", "space_group": "I-4", "property": "lattice thermal conductivity", "of": {"temperature_K": 600}, "method": {"name": "the phonons' Boltzmann equation with three-phonon, four-phonon and isotope scattering, and wave-like tunnelling between branches, on forces from r²SCAN", "program": "The DFT code, phono3py 4.13 and FourPhonon 1.3, with our own scripts for the force constants", "known_error": "In our tests near 300 K, some in PBEsol, crystals that were too anharmonic for this method or had imaginary modes came out at 0.3 to 4 times the measured value."}, "notes": ["The crystal is taken as perfectly ordered, and any mixing of its elements on one kind of site, as in a solid solution, would usually lower the conductivity, and greatly if their masses differ widely.", "Wavevectors q are in the reciprocal axes of the conventional cell.", "The values leave out spin–orbit coupling.", "The remaining notes are on the crystal's structure and ground state.", "The gap in r²SCAN is typically 20 to 30% too narrow, by our tests."], "caution": "Some of these results are doubtful; see the notes after them.", "values": {"conductivity_W_per_m_K": null}, "structure": {"cell": {"a": 5.952, "c": 9.345}, "sites": [["Li", "2a", 0, 0, 0], ["Hg", "2b", 0, 0, 0.5], ["P", "2c", 0, 0.5, 0.25], ["S", "8g", 0.2012, 0.2807, 0.1396]], "relaxed_in": "r²SCAN", "starting_structure": "a calculated one, made by putting other elements into a structure from the Materials Project or the Crystallography Open Database and relaxing it with the learned potential PET-OMat"}, "ground_state": {"method": "r²SCAN", "program": "dft", "energy_above_hull_meV_per_atom": 0, "magnetic_order": "none"}, "notes_on_the_results": {"notes": ["The conductivity isn't settled, since at 600 K the calculated widths of its phonons are on average 13.7% of their frequencies, and we trust this perturbation theory only up to 8%. Without four-phonon scattering, whose calculated rates are unsure once they are so high, the mean width would be 8.0%. The fitted force constants give no imaginary phonon.", "The solution itself came to 0.47 W/(m K), as a mean over directions. That and the figures below may be far off, and count as no values. In our tests, crystals that were too anharmonic mostly came out at 0.4 to 0.9 times their measured conductivities, but CuI at 4 times. The force constants were fitted to the forces in 206 randomly displaced supercells, with Born charges found by perturbation theory with r²SCAN.", "By direction, the solution came to 0.46 W/(m K) in the plane of a and b, and 0.51 along c.", "The heat capacity is 1.68 MJ/(m³ K). In displacements as large as classical thermal motion's, the cubic forces are 27% of the harmonic ones. The strongest bonds set that figure, which says little of a loosely held atom. Over all the modes, most of which carry little heat, the phonons' widths are on average 13.7% of their frequencies, and would be 8.0% without four-phonon scattering. Four-phonon collisions make 50% of the scattering of those that carry the heat.", "Half of the heat is carried by phonons below 21 cm⁻¹, and nine tenths below 137, in a spectrum that reaches 578 and whose widest gap runs from 425 to 494. Half is carried by free paths of over 8.1 nm, in modes that hold 0.36% of the heat capacity. Half is carried by phonons that are faster than 1.7 km/s, and half by those that live longer than 5.5 ps. These medians follow whichever modes still carry the heat, so more scattering can raise them.", "By frequency, in steps of 50 cm⁻¹ from zero, the shares of the heat are 75, 10, 6, 2, 1, 2 and 1%, with 4% above 350. By branch, counted from the lowest at each wavevector, the first 6 carry 25, 25, 25, 2, 4 and 7%, and the other 15 together 13%.", "These are the 8 modes with the largest shares of the heat on this mesh of 1,694 wavevectors, each with its number of equivalent wavevectors, its frequency, speed and lifetime, and their joint share: branch 3 at q = (1/11, 0, 0), ×4, 16 cm⁻¹, 2.9 km/s, 16 ps, 6.4%; branch 2 at q = (1/11, 0, 1/7), ×8, 14 cm⁻¹, 2.4 km/s, 11 ps, 5.5%; branch 3 at q = (0, 0, 1/7), ×2, 17 cm⁻¹, 3.1 km/s, 22 ps, 5.2%; branch 3 at q = (1/11, 0, 1/7), ×8, 25 cm⁻¹, 3.0 km/s, 5.7 ps, 4.2%; branch 3 at q = (1/11, 1/11, 0), ×4, 21 cm⁻¹, 2.7 km/s, 12 ps, 3.7%; branch 2 at q = (1/11, 0, 0), ×4, 11 cm⁻¹, 2.0 km/s, 19 ps, 3.6%; branch 2 at q = (1/11, 1/11, 1/7), ×8, 16 cm⁻¹, 2.0 km/s, 9.9 ps, 3.0%; branch 1 at q = (1/11, 0, 1/7), ×8, 9 cm⁻¹, 1.3 km/s, 16 ps, 2.3%. The modes nearest Γ also stand for the longer waves that the mesh misses, so their shares, and those of the lowest frequencies, depend on the mesh. The four-phonon rates are sampled at random, so the lifetime and share of a mode that is scattered mostly that way can be far off.", "It would be 61% higher without four-phonon scattering, the same with one isotope of each element, and the same by relaxation times, which treat every collision as resisting the flow. Tunnelling between modes gives 52% of it, or 0.25 W/(m K), which is left out of the shares of the heat above. Our own correction for the longest sound waves, which phono3py's mesh samples poorly, gives 8% of the conductivity. In grains of 100 nm, whose walls scatter every phonon, it is 0.44 W/(m K), or 94% as much. That includes 0.25 W/(m K) of tunnelling, which was calculated again with the walls' scattering added to the modes' widths. Of the heat in those grains, tunnelling aside, half is carried below 25 cm⁻¹ and nine tenths below 159, and the lowest three branches carry 70%. With tunnelling, the conductivity within such a grain is 0.43 W/(m K) along a, 0.43 along b and 0.46 along c. Tunnelling isn't calculated again for the mean values without four-phonon scattering and with one isotope of each element, but is held at 0.25 W/(m K).", "By the fitted force constants, the lowest optical mode at Γ is 44 cm⁻¹, with 65% of its kinetic energy on S and 27% on Hg; and the lowest mode of the waves that double the cell, at q = (1/2, 0, 1/2), is 23 cm⁻¹, with 79% of its kinetic energy on Hg and 17% on S. Under 40 cm⁻¹ the fit can be off by tens of cm⁻¹, and can hide a weak instability. A mode can be low because its atoms are heavy, so these shares needn't show which atom is held most loosely.", "At 600 K its phonons are strongly damped. Heat then also shifts their frequencies, which is left out, and can change the value by a third or more.", "A separate calculation of its harmonic spectrum, by frozen waves, found no imaginary mode at its own wavevectors."]}, "run_times": {"this_property": ["Drawing of randomly displaced supercells: 1 s on 4 vCPUs (Intel Xeon).", "r²SCAN single point, 188 runs: from 7 s (21 atoms, 18 k-points) to 43 s (35 atoms, 9 k-points) on 4 vCPUs, summing to 50 min.", "r²SCAN single point, 22 runs: from 5 s to 12 s (both of those: 35 atoms, 12 k-points) on 16 vCPUs, summing to 3.0 min.", "r²SCAN DFPT permittivity and Born charges with their ground state (7 atoms, 5×5×5 k-mesh, further k-points of its own for the field's response): 16 s on 16 vCPUs (Intel Xeon).", "phono3py and FourPhonon, phonon Boltzmann transport with three-phonon scattering and randomly sampled four-phonon processes, after a fit of force constants to given forces (7 atoms, 1,694 three-phonon q-points): 3.3 min on 16 vCPUs (AMD EPYC).", "Together these used 5.1 vCPU-hours."]}}